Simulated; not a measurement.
{"material": "amorphous Ge₁₉Se₈₁", "family": "selector and phase-change alloys", "design": {"base": "Se", "second": "Ge", "second_percent": 19, "third": null, "third_percent": 0, "fourth": null, "fourth_percent": 0}, "nominal_atomic_percent": {"Ge": 19.0, "Se": 81.0}, "method": "One cell of this glass, which learned potentials quenched from the melt and DFT then relaxed. One cell's values scatter about the glass's. The melts were cooled under a load, which was chosen to bring six trial glasses near their measured densities. So fast a quench leaves more disorder than a real glass has, and the composition may really crystallise or unmix. VASP then calculated the cells in r²SCAN+rVV10 at one k-point, without spin. A cell counts as relaxed if no force is over 0.15 eV/Å. A learned potential proposes how the ions follow a strain or a field, and directions in which it slides are pinned. That can leave one cell's modulus a fifth too high. The moduli are Voigt's averages, an upper bound. Neighbours are counted within 0.4 Å of the sum of their covalent radii but not across four-membered rings, and their means are over the atoms. The mean bond length averages each kind of bond's median. The formation energy is from the elements' crystals and molecules, whose runs had their own cutoff and k-meshes, with no correction. The electrons' responses are plain r²SCAN's. The spectrum is of independent electrons on a finer mesh, with the empty bands raised by HSE06's shift. Tauc's line is fitted where α is 100,000 to 400,000 per cm. The index is at 1550 nm, from that spectrum alone. The index leaves out the defects' absorption, below the Tauc gap or under 0.25 eV in r²SCAN. A nearly gapless cell's index can be a fifth from the others'.", "check_against_measurements": {"summary": "Against measurements on chalcogenide films and glasses, this method's mean error, and its root-mean-square error in a change, were: density 3% low and 4% (32 cases, and 1 with no value); Young's modulus 14% low and 20% (32 cases); index 7% high and 11% (18 cases); dielectric constant κ 4% high and 24% (8 cases, and 2 with no value); Tauc gap 22% low and 29% (27 cases). Over amorphous materials of all sorts, they were 1% high and 2% for 50 bond lengths, and 1% high and 13% for 53 coordination numbers. Between like materials the Tauc gap did no better than predicting no change. There were too few cases to judge dielectric constant κ. No formation energy or thermal conductivity was compared.", "properties": {"density": {"bar": "met", "least_change_taken_as_resolved": "10%"}, "Young's modulus": {"bar": "missed, with an error in a change of 20%, against a bar of 13% and 44% for predicting no change", "least_change_taken_as_resolved": "22%"}, "refractive index": {"bar": "missed, with an error in a change of 11%, against a bar of 3.5% and 22% for predicting no change", "least_change_taken_as_resolved": "13%"}, "mean bond length": {"bar": "missed, with an error in a change of 2.7% among films, against a bar of 2% and 22% for predicting no change", "least_change_taken_as_resolved": "4%"}, "mean coordination number": {"bar": "missed, with an error in a change of 13% (15% among films), against a bar of 10% and 69% for predicting no change", "least_change_taken_as_resolved": "17%"}}, "failed": {"Tauc gap, between like materials": "an error in a change of 29%, against a bar of 9% and 24% for predicting no change"}}, "atoms_in_the_cell": {"Ge": 19, "Se": 81}, "density_g_per_cm3": 4.139, "youngs_modulus_gpa": 11.555, "mean_coordination": 2.38, "mean_bond_length_angstrom": 2.375, "formation_energy_ev_per_atom": -0.077, "bulk_modulus_gpa": 9.512, "shear_modulus_gpa": 4.453, "failures": [], "structure_from_the_learned_potential": {"cubic_cell_side_angstrom": 14.569, "positions_angstrom": {"Ge": [[0.028, 13.81, 11.049], [11.03, 10.687, 8.61], [11.77, 9.354, 11.991], [3.095, 14.544, 1.921], [0.52, 11.604, 2.667], [13.095, 1.642, 12.262], [9.354, 12.948, 7.502], [0.876, 3.785, 5.643], [2.831, 1.369, 7.556], [5.851, 4.973, 5.893], [7.967, 3.119, 10.067], [14.431, 11.549, 13.867], [6.513, 2.184, 12.484], [6.053, 11.749, 7.192], [8.542, 10.959, 0.27], [14.188, 6.622, 12.704], [5.249, 12.152, 0.964], [1.599, 8.226, 9.864], [4.756, 9.872, 9.689]], "Se": [[6.36, 10.889, 13.879], [2.715, 13.794, 8.592], [4.481, 3.191, 5.167], [1.857, 13.348, 3.567], [4.13, 12.059, 5.857], [8.55, 3.388, 12.357], [0.022, 1.932, 2.408], [3.58, 13.457, 14.46], [9.403, 1.735, 4.341], [10.537, 14.315, 4.064], [9.119, 11.767, 9.534], [13.127, 4.051, 5.118], [4.792, 7.975, 11.13], [5.078, 1.622, 6.813], [4.973, 2.899, 14.169], [10.66, 8.741, 7.274], [1.877, 2.868, 9.111], [1.664, 5.171, 3.869], [8.228, 5.069, 8.725], [3.383, 6.64, 9.789], [2.5, 10.25, 9.02], [6.002, 5.512, 8.237], [1.727, 4.751, 7.696], [9.527, 8.816, 2.836], [6.688, 14.399, 12.834], [13.177, 6.266, 8.345], [13.311, 3.231, 0.946], [12.263, 14.236, 11.195], [12.395, 10.304, 14.06], [7.027, 5.268, 1.863], [9.658, 13.057, 0.024], [8.522, 10.926, 2.646], [11.595, 12.313, 6.977], [1.142, 6.94, 5.497], [5.128, 0.429, 3.121], [11.851, 1.875, 14.284], [12.988, 3.607, 10.874], [12.782, 10.511, 10.192], [1.314, 10.382, 0.809], [9.391, 8.825, 14.211], [11.097, 7.192, 8.967], [0.085, 10.296, 4.612], [2.185, 2.108, 1.434], [4.995, 6.91, 4.846], [11.917, 3.42, 6.971], [14.545, 8.148, 8.123], [6.243, 9.504, 7.902], [11.924, 6.941, 12.145], [12.375, 1.038, 7.064], [7.891, 12.253, 5.777], [0.835, 1.014, 12.417], [2.067, 8.964, 4.891], [9.376, 9.406, 11.892], [1.01, 8.453, 12.173], [6.644, 6.159, 14.329], [14.529, 6.661, 0.49], [5.901, 13.282, 9.026], [12.341, 7.043, 3.353], [12.702, 0.384, 4.905], [7.828, 3.07, 1.353], [5.309, 10.585, 4.348], [11.803, 9.316, 3.497], [9.59, 1.475, 9.5], [0.999, 11.783, 11.825], [4.145, 10.53, 2.382], [12.974, 12.531, 2.09], [1.445, 1.482, 5.587], [5.691, 2.523, 10.277], [7.166, 7.874, 4.325], [12.225, 6.56, 1.098], [9.914, 2.973, 2.372], [4.592, 5.145, 13.682], [8.679, 0.653, 7.482], [5.509, 11.815, 10.857], [8.633, 6.674, 5.696], [6.742, 13.669, 2.022], [0.346, 13.779, 8.704], [8.958, 13.905, 12.536], [0.4, 4.633, 11.601], [8.004, 4.507, 5.029], [14.043, 13.669, 0.318]]}}, "structure_relaxed_by_dft": {"cubic_cell_side_angstrom": 14.612, "positions_angstrom": {"Ge": [[0.111, 14.032, 11.207], [11.077, 10.916, 8.671], [11.829, 9.46, 11.986], [3.186, 14.444, 2.107], [0.588, 11.472, 2.66], [13.212, 1.797, 12.408], [9.379, 13.215, 7.583], [1.105, 3.702, 5.558], [3.107, 1.485, 7.6], [6.022, 4.892, 5.915], [8.067, 3.327, 10.147], [14.499, 11.581, 13.895], [6.504, 2.09, 12.428], [6.096, 11.951, 7.3], [8.644, 11.004, 0.337], [14.204, 6.711, 12.634], [5.448, 12.182, 1.086], [1.52, 8.296, 9.896], [4.698, 9.917, 9.578]], "Se": [[6.482, 10.965, 13.961], [2.873, 14.058, 8.83], [4.918, 3.006, 5.004], [1.762, 13.303, 3.638], [4.057, 12.158, 6.127], [8.417, 3.482, 12.52], [0.08, 1.631, 2.521], [3.706, 13.447, 0.037], [9.296, 1.883, 4.223], [10.376, 14.435, 4.054], [9.153, 11.992, 9.598], [13.391, 4.032, 5.062], [4.744, 8.122, 11.146], [5.357, 1.537, 6.784], [4.582, 2.624, 13.772], [10.65, 9.023, 7.293], [2.328, 3.218, 8.998], [1.801, 4.977, 3.632], [7.984, 5.439, 9.003], [3.267, 6.67, 10.03], [2.461, 10.203, 8.825], [5.787, 5.411, 8.26], [1.961, 4.956, 7.402], [9.567, 8.772, 2.769], [6.746, 14.376, 12.923], [13.048, 6.398, 8.287], [13.411, 3.127, 1.277], [12.38, 14.426, 11.305], [12.5, 10.28, 14.095], [6.077, 4.533, 1.979], [9.693, 13.147, 0.099], [8.607, 10.916, 2.726], [11.6, 12.531, 7.005], [0.903, 6.747, 4.997], [5.153, 14.444, 3.512], [11.962, 1.975, 14.43], [13.079, 3.67, 10.894], [12.856, 10.659, 10.212], [1.403, 10.386, 0.734], [9.472, 8.879, 14.247], [11.035, 7.429, 8.965], [0.353, 10.122, 4.636], [2.299, 2.019, 1.71], [5.036, 6.698, 4.671], [12.166, 3.441, 6.935], [14.601, 8.108, 8.068], [6.332, 9.654, 7.888], [11.944, 7.035, 12.059], [12.483, 1.063, 6.973], [7.866, 12.583, 5.85], [0.879, 1.138, 12.677], [2.243, 8.693, 4.828], [9.442, 9.561, 11.936], [0.904, 8.626, 12.184], [6.05, 5.873, 0.118], [14.5, 6.552, 0.374], [6.023, 13.38, 9.224], [12.216, 6.811, 3.191], [12.579, 0.389, 4.768], [7.292, 2.621, 1.244], [5.159, 10.522, 4.676], [11.872, 9.113, 3.401], [9.855, 1.878, 9.421], [1.05, 11.952, 11.865], [4.282, 10.635, 2.551], [13.045, 12.4, 2.152], [1.661, 1.407, 5.696], [5.919, 2.363, 10.14], [7.089, 7.823, 4.141], [12.187, 6.351, 0.92], [9.449, 2.882, 2.09], [4.287, 4.889, 13.398], [8.759, 0.898, 7.569], [5.361, 11.814, 10.876], [8.468, 7.045, 5.862], [6.885, 13.815, 2.044], [0.49, 14.196, 8.884], [9.024, 13.91, 12.603], [0.439, 4.826, 11.402], [8.318, 4.745, 5.378], [14.065, 13.631, 0.41]]}}, "run_times": ["melt and quench on a learned NEP in LAMMPS, and an anneal on PET-MAD-S 1.6, 6 runs (100 atoms): 662 to 1,177 s each on 4 vCPUs (AMD EPYC, Intel Xeon).", "r²SCAN+rVV10 relaxation in VASP, 6 runs (100 atoms): 343 to 1,573 s each on 16 vCPUs (AMD EPYC, Intel Xeon).", "r²SCAN response to a field in VASP, 4 runs (100 atoms): 1,077 to 2,618 s each on 16 vCPUs (AMD EPYC, Intel Xeon).", "r²SCAN+rVV10 force constants in VASP, 4 runs (100 atoms): 422 to 824 s each on 16 vCPUs (AMD EPYC, Intel Xeon).", "r²SCAN+rVV10 elastic constants in VASP, 6 runs (100 atoms): 700 to 1,347 s each on 16 vCPUs (AMD EPYC, Intel Xeon).", "HSE06 levels in VASP, 4 runs (100 atoms): 149 to 388 s each on 16 vCPUs (AMD EPYC, Intel Xeon).", "r²SCAN optical spectrum in VASP, 4 runs (100 atoms): 370 to 726 s each on 16 vCPUs (AMD EPYC, Intel Xeon)."]}